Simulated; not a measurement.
{"formula": "YPdAgIn", "space_group": "F-43m", "property": "orbital make-up of the electronic states", "method": {"name": "r²SCAN, with Löwdin's projections of the states", "program": "our DFT code", "known_error": "In our tests on 61 crystals, our DFT code and VASP agreed within 0.05 eV on a centre and 1 point on a share nine times in ten, but another choice of orbitals often changes a share by 10 to 60% of itself, and typically moves a centre by 0.1 eV, or by 0.3 for an early metal's d and 0.7 for a metal's p."}, "notes": ["Our DFT code projects the states on free atoms' orbitals, made orthogonal by Löwdin's method, and our own script averages over energy, so counts and shares are approximate.", "A shell's centre is the mean energy of the middle 80% of its filled states, over all its element's atoms, and its marks are the means around their 10% and 90% points. Its count includes its share of the bonds, so a formally empty shell has one too.", "Energies are from the Fermi level, and states are counted down to −12 eV, or −17 for Y 4d, In 5s and In 5p. A shell may have gaps between its marks, so its centre is a mean and needn't be a level. Weight in a distant band can pull a mark far out, and the centre too.", "Densities of states are of both spins, and are converged to about 5%, except beside narrow peaks and in dips. Those at the Fermi level are averaged over about 0.1 eV, so beside a steep edge they take in its tail.", "The rest of the states lies in shells that aren't named, such as most elements' outer s, or in no orbital, as between the atoms. Most metals' empty p shells aren't projected on, so their neighbours' counts and shares take in part of that weight.", "The d shell of Y is wide enough to take in part of the neighbours' states, so its weight in the filled states and at the Fermi level can be too high.", "These states are calculated without spin–orbit coupling, which would split In 5p."], "structure": {"cell": {"a": 6.854}, "sites": [["Y", "4a", 0, 0, 0], ["Pd", "4c", 0.25, 0.25, 0.25], ["Ag", "4d", 0.75, 0.75, 0.75], ["In", "4b", 0.5, 0.5, 0.5]], "relaxed_in": "r²SCAN", "starting_structure": "a calculated one from the Open Quantum Materials Database"}, "values": {"filled_shells": {"Y 4d": {"electrons_per_atom": 2.1, "centre_eV": -2.51, "lower_mark_eV": -6.1, "upper_mark_eV": -0.3}, "Pd 4d": {"electrons_per_atom": 9.3, "centre_eV": -2.97, "lower_mark_eV": -3.9, "upper_mark_eV": -2.0}, "Ag 4d": {"electrons_per_atom": 9.7, "centre_eV": -5.38, "lower_mark_eV": -5.8, "upper_mark_eV": -4.5}, "In 5s": {"electrons_per_atom": 1.2, "centre_eV": -5.99, "lower_mark_eV": -7.5, "upper_mark_eV": -1.8}, "In 5p": {"electrons_per_atom": 2.5, "centre_eV": -2.48, "lower_mark_eV": -5.4, "upper_mark_eV": -0.4}}, "states_at_the_fermi_level_per_eV_per_atom": 0.53, "mean_states_per_eV_per_atom_in_ranges_from_the_fermi_level": {"−1.5 to 0 eV": 0.51, "−0.3 to 0 eV": 0.51, "0 to 0.3 eV": 0.52, "0 to 1.5 eV": 0.32}, "shares_at_the_fermi_level_percent": {"Y 4d": 42, "In 5p": 30, "Pd 4d": 13, "Ag 4d": 4, "In 5s": 1, "the rest": 10}, "states_at_the_fermi_level_per_eV_per_atom_of_its_element": {"Y 4d": 0.88, "Pd 4d": 0.28, "Ag 4d": 0.08, "In 5s": 0.029, "In 5p": 0.64}}, "ground_state": {"method": "r²SCAN", "program": "our DFT code", "energy_above_hull_meV_per_atom": 60, "magnetic_order": "none"}, "notes_on_the_results": {"notes": ["Within 1.5 eV of the Fermi level the density of states, per eV and atom and averaged over about 0.1 eV, is highest (0.56) at −0.70 eV. Within 1.5 eV of the Fermi level it is lowest (0.19) at +1.05 eV."]}, "run_times": {"this_property": ["Our DFT code, r²SCAN single point with density of states (4 atoms, 9×9×9 k-mesh, 17×17×17 k-mesh for the density of states): 20 s on 4 vCPUs (AMD EPYC)."]}}